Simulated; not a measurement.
{"formula": "NiSi3P4", "space_group": "I-42m", "property": "band gap", "method": {"name": "HSE06, without phonons or spin–orbit coupling, but for the values that name the coupling", "program": "dft", "known_error": "In our tests on eight compounds of Cr, Fe, Co or Ni without moments, HSE06's gap was always wider than the measured one, by 0.5 to 2.3 eV, about as much as it lay above plain r²SCAN's."}, "notes": ["HSE06's band edges were sought on its k-mesh, at points where the ground state's bands lie at or near their edges, and where its own levels pointed to a narrower gap. So a place that symmetry doesn't fix is usually taken from those bands, and is only rough.", "Coordinates of k are in the reciprocal axes of the conventional cell."], "structure": {"cell": {"a": 5.17, "c": 10.368}, "sites": [["Ni", "2a", 0, 0, 0], ["Si", "2b", 0, 0, 0.5], ["Si", "4d", 0, 0.5, 0.25], ["P", "8i", 0.2412, 0.2412, 0.1186]], "relaxed_in": "r²SCAN", "starting_structure": "a measured one from the Crystallography Open Database"}, "values": {"band_gap_eV": 0.91, "gap_type": "indirect", "valence_top_at": "Γ", "conduction_bottom_at": "near k = (0, 0, 0.67)", "least_direct_gap_eV": 0.99, "least_direct_gap_at": "Γ", "band_gap_with_spin_orbit_eV": 0.9}, "ground_state": {"method": "r²SCAN", "program": "dft", "energy_above_hull_meV_per_atom": 0, "band_gap_eV": 0.44, "magnetic_order": "none"}, "notes_on_the_results": {"notes": ["The gap with spin–orbit coupling is HSE06's, less the 0.01 eV that the coupling takes from the gap in r²SCAN on this structure."]}, "run_times": {"this_property": ["HSE06 single point with band energies (8 atoms, 147 k-points, bands at 4 k-points): 4.3 min on 16 vCPUs (AMD EPYC).", "r²SCAN+SOC single point with band energies (8 atoms, 128 k-points, with a search for the band edges): 21 s on 16 vCPUs (AMD EPYC).", "Together these used 74 vCPU-minutes.", "Of these, the runs added for a study of the band edges with spin–orbit coupling used 5.6 vCPU-minutes."]}}